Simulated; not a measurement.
{"formula": "Cs2KAcCl6", "space_group": "P2_1/c", "property": "relaxed structure and formation energy", "method": {"name": "r²SCAN+rVV10", "program": "dft", "known_error": "On compounds with a large volume per atom in our tests, it missed measured formation enthalpies by 0.06 eV per atom and volumes by 1.7% on average."}, "notes": ["The values with spin–orbit coupling rest on a further run, with no atom moved. All the others leave it out.", "The hull is built from a list of measured and predicted phases of these elements, in the same method. Most of those were relaxed by a learned potential and then loosely by DFT, which in a few left the potential's cell as it was.", "A label such as Cl1 counts that element's sites, in the structure's order.", "The formation energy is relative to bcc Cs, bcc K, fcc Ac and Cl₂ molecules.", "Actinium has no stable isotope, so this crystal is radioactive.", "The gap of a halide in r²SCAN+rVV10 is typically 25 to 35% too narrow, by our tests."], "values": {"formation_energy_eV_per_atom": -2.555, "energy_above_hull_meV_per_atom": 46, "cohesive_energy_eV_per_atom": 3.97, "band_gap_eV": 5.99, "gap_is_direct": false, "least_direct_gap_eV": 6.06, "density_g_per_cm3": 3.34, "volume_Å3_per_atom": 36.97, "magnetic_order": "none", "formation_energy_with_spin_orbit_eV_per_atom": -2.553, "band_gap_with_spin_orbit_eV": 5.98, "least_direct_gap_with_spin_orbit_eV": 6.04, "dimensions_of_bonding": 3, "is_polar": false, "nearest_neighbours_Å": {"Ac–Cl": 2.86, "K–Cl": 3.02, "Cs–Cl": 3.46}, "neighbours": {"Cs": "8 Cl at 3.46 to 3.98 Å [1 more Cl at 4.52 Å]", "K": "6 Cl (2 at 3.02, 2 at 3.06 and 2 at 3.07 Å) [KCl₆ octahedron]", "Ac": "6 Cl (2 at 2.86, 2 at 2.87 and 2 at 2.88 Å) [AcCl₆ octahedron]", "Cl1": "1 Ac at 2.87 Å, 1 K at 3.07 Å and 3 Cs (1 at 3.47, 1 at 3.75 and 1 at 3.88 Å)", "Cl2": "1 Ac at 2.88 Å, 1 K at 3.06 Å and 3 Cs (1 at 3.48, 1 at 3.74 and 1 at 3.98 Å)", "Cl3": "1 Ac at 2.86 Å, 1 K at 3.02 Å and 2 Cs at 3.46 and 3.49 Å"}, "lowest_mixture_of_other_formulas": [{"formula": "Cs2AcCl5", "space_group": "Pnma", "share_of_atoms": 0.8, "formation_energy_eV_per_atom": -2.678, "structure_is_by_analogy": true}, {"formula": "KCl", "space_group": "Fm-3m", "share_of_atoms": 0.2, "formation_energy_eV_per_atom": -2.288, "structure_is_from": "the Materials Project"}], "energy_above_that_mixture_meV_per_atom": 46}, "structure": {"cell": {"a": 7.815, "b": 8.325, "c": 13.683, "beta": 123.83}, "sites": [["Cs", "4e", 0.2259, 0.0685, 0.7498], ["K", "2a", 0, 0, 0], ["Ac", "2d", 0.5, 0, 0.5], ["Cl", "4e", 0.1552, 0.1884, 0.4552], ["Cl", "4e", 0.2658, 0.7099, 0.4513], ["Cl", "4e", 0.3494, 0.0275, 0.2562]], "relaxed_in": "r²SCAN+rVV10", "before_relaxation": {"source": "a calculated one from the Alexandria database", "space_group": "P2_1/c", "cell": {"a": 8.115, "b": 8.443, "c": 14.062, "beta": 124.44}, "sites": [["Cs", "4e", 0.227, 0.0588, 0.7473], ["K", "2a", 0, 0, 0], ["Ac", "2d", 0.5, 0, 0.5], ["Cl", "4e", 0.1696, 0.1939, 0.454], ["Cl", "4e", 0.255, 0.7208, 0.4457], ["Cl", "4e", 0.3577, 0.0348, 0.261]]}}, "notes_on_the_results": {"notes": ["DFT reaches this structure both by itself and after a learned potential has taken the relaxation's first steps. No distortion of lower symmetry was looked for, except any that an order of spins or orbitals brings, so the crystal may be unstable against one.", "Another structure of this formula, one built by analogy with a form of Cs₂KSmCl₆, in space group Fm-3m, lies 38 meV per atom above the crystal.", "No moments survive from a start with parallel spins.", "The band gap is indirect, from the zone-boundary point k = (0, 0.5, 0) to Γ. The least direct gap lies at Γ. Here k is in the reciprocal axes of the conventional cell."]}, "run_times": {"relaxation_and_ground_state": ["The learned potential PET-MAD, first guess at the structure, which DFT may not use (20 atoms): 11 s on 4 vCPUs (AMD EPYC).", "r²SCAN+rVV10 single point, 2 runs (20 atoms, spin-polarised): 52 s (18 k-points) and 72 s (12 k-points) on 16 vCPUs (Intel Xeon).", "r²SCAN+rVV10 single point (20 atoms, 8 k-points): 93 s on 4 vCPUs (Intel Xeon).", "r²SCAN+rVV10 relaxation, 3 runs (20 atoms): from 55 s (60 k-points, 2 steps) to 1.8 min (18 k-points, 12 steps) on 16 vCPUs, summing to 4.5 min.", "r²SCAN+rVV10 single point with band energies, 2 runs (20 atoms, 18 k-points): 38 s (bands at 27 k-points) and 57 s (bands at 56 k-points) on 16 vCPUs (Intel Xeon).", "r²SCAN+rVV10+SOC single point with band energies (20 atoms, 8 k-points, bands at 13 k-points): 3.1 min on 16 vCPUs (Intel Xeon).", "Together these used 3.1 vCPU-hours."]}}